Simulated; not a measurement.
{"formula": "Sn3Te2S", "space_group": "Immm", "property": "surface energy and work function", "of": {"face": "(0 0 1)", "termination": "half a plane of SnS, with Sn at 1.94 Å beneath it as cut"}, "method": {"name": "r²SCAN+rVV10 on a slab", "program": "dft", "known_error": "In our r²SCAN tests, work functions were 0.2 eV too low on average and up to 0.7 (37 faces of 16 crystals), and five elements' mean surface energies within 21% of measurement; compounds' are untested."}, "notes": ["The surface stress is rough: in our test on one face of a metal, it went from 0.8 to 1.9 N/m with the mesh and the thickness.", "The cut leaves half of one plane on each side, and a face that ends in a whole plane can have very different values.", "The cut breaks 7.4 Sn–S (2.91 Å) and 7.4 Sn–Te (3.13 Å) bonds per nm², for the two new faces together.", "The slab is bare and stoichiometric. A learned potential (PET-OMat) chose its cut and starting positions, from which r²SCAN+rVV10 relaxed it, with its middle held. A reconstruction may have been missed, and no other thickness was tried.", "The values leave out spin–orbit coupling.", "The remaining notes are on the crystal's structure and ground state.", "The ground state's two gaps alone don't show whether spin–orbit coupling has inverted the bands."], "caution": "Some of these results are doubtful; see the notes after them.", "values": {"surface_energy_J_per_m2": 0.38, "work_function_eV": null, "tensile_surface_stress_averaged_over_directions_N_per_m": 0.0, "outer_atoms_move_out_from_slab_middle_A": {"Sn": -0.25, "S": -0.26}}, "structure": {"cell": {"a": 4.342, "b": 6.194, "c": 13.003}, "sites": [["Sn", "2a", 0, 0, 0], ["Sn", "4i", 0, 0, 0.3506], ["Te", "4j", 0.5, 0, 0.1737], ["S", "2d", 0.5, 0, 0.5]], "relaxed_in": "r²SCAN+rVV10", "starting_structure": "a calculated one from the Alexandria database", "slab": {"atoms": 24, "thickness_A": 13.0, "surface_cell": {"a": 6.19, "b": 8.68, "gamma": 90.0}}}, "ground_state": {"method": "r²SCAN+rVV10", "program": "dft", "energy_above_hull_meV_per_atom": 71, "magnetic_order": "none"}, "notes_on_the_results": {"notes": ["The crystal has next to no gap, but the slab has one of 0.27 eV, and its Fermi level is taken at the middle of that. So its levels are unreliable, and aren't given as values.", "The atoms of so soft a crystal can stay where the learned potential left them, with forces under the limit, so the outer atoms' moves are unsure.", "Another cut of this face gives 0.44 J/m².", "The remaining notes are on the crystal's structure and ground state.", "The ground state's bands, in r²SCAN+rVV10, touch or overlap only slightly, and that functional can close a real gap."]}, "run_times": {"this_property": ["The learned potential PET-OMat, first guess at the structure, which DFT may not use (6 atoms): 6 s on 4 vCPUs (AMD EPYC).", "The learned potential PET-OMat, screening and relaxations of candidate slabs, 4 runs (at most 128 atoms): from 30 s (1 face) to 2.8 min (14 faces) on 16 vCPUs, summing to 5.2 min.", "r²SCAN+rVV10 relaxation in a fixed cell, 7 runs (cell with vacuum): from 34 s (12 atoms, 54 k-points, 6 steps) to 6.0 min (48 atoms, 20 k-points, 6 steps) on 16 vCPUs (Intel Xeon), summing to 15 min.", "r²SCAN+rVV10 single point, 13 runs: from 13 s (12 atoms, 117 k-points, cell with vacuum) to 3.7 min (48 atoms, 40 k-points, cell with vacuum) on 16 vCPUs, summing to 16 min.", "r²SCAN+rVV10 single point with band energies, 6 runs (cell with vacuum): from 17 s (12 atoms, 117 k-points, bands at 26 k-points) to 1.8 min (36 atoms, 52 k-points, bands at 21 k-points) on 16 vCPUs (Intel Xeon), summing to 7.7 min.", "Together these used 12 vCPU-hours.", "These runs were for 7 cuts of its faces together."]}}